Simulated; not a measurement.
{"formula": "In3PuS6", "space_group": "P2_1/m", "property": "Bader charges", "method": {"name": "r²SCAN, with Bader's analysis of the density", "program": "our DFT code", "known_error": "In our tests on over 100 crystals, our DFT code's and VASP's mean charges of an element differed by 0.01 e in the median, and by about 0.3 e at most, in perchlorates, where our DFT code's match a calculation with all the electrons."}, "notes": ["Sites are numbered by element in the order of the structure's list, and are given only where an element's atoms differ by 0.05 e or more.", "A Bader charge is not an oxidation state: in a salt it's usually smaller, and in an alloy it also counts how the atoms share the space.", "Our own script averages the atoms' charges, and gives any maximum of the density on a bond between two like atoms of a non-metal or metalloid to those atoms.", "The values leave out spin–orbit coupling.", "The remaining notes are on the crystal's structure and ground state.", "A partly filled 5f shell has several states in r²SCAN, and a calculation can end in one that is up to 0.1 eV per atom above the lowest, with another gap and another ranking of the magnetic orders.", "r²SCAN puts the filled 5f levels of plutonium too high and the empty ones too low, so the real gap may be much wider than r²SCAN's.", "The ground state's two gaps alone don't show whether spin–orbit coupling has inverted the bands.", "With spin–orbit coupling a gap in r²SCAN is usually too narrow, unless the bands are inverted, so it needn't be nearer the real one than the gap without.", "r²SCAN can choose the wrong magnetic order, or give one to a crystal that really has none."], "caution": "The crystal's structure or ground state is in some doubt; see the notes after the results.", "values": {"mean_charges_e": {"In": 1.44, "Pu": 1.84, "S": -1.03}, "charges_of_unlike_sites_e": {"S1": -1.14, "S2": -1.1, "S3": -1.09, "S4": -0.98, "S5": -0.98, "S6": -0.89}, "mean_basin_volumes_Å3": {"In": 15.6, "Pu": 19.6, "S": 25.8}}, "structure": {"cell": {"a": 10.899, "b": 3.89, "c": 11.284, "beta": 112.35}, "sites": [["In", "2e", 0.0175, 0.25, 0.2979], ["In", "2e", 0.4036, 0.25, 0.8306], ["In", "2e", 0.6655, 0.25, 0.5593], ["Pu", "2e", 0.7967, 0.25, 0.947], ["S", "2e", 0.0376, 0.25, 0.8957], ["S", "2e", 0.2403, 0.25, 0.2596], ["S", "2e", 0.4134, 0.25, 0.0729], ["S", "2e", 0.4387, 0.25, 0.6039], ["S", "2e", 0.7598, 0.25, 0.205], ["S", "2e", 0.8954, 0.25, 0.5485]], "relaxed_in": "r²SCAN", "starting_structure": "a calculated one from the Alexandria database"}, "ground_state": {"method": "r²SCAN", "program": "our DFT code", "energy_above_hull_meV_per_atom": 34, "magnetic_order": "ferromagnetic", "kind_of_order_is_decided_in_this_method": false}, "notes_on_the_results": {"notes": ["The remaining notes are on the crystal's structure and ground state.", "The ground state's moments on plutonium are the spins alone, without the orbital moments that spin–orbit coupling brings. The real moments on plutonium, and their order, may be quite different, or they may vanish.", "The magnetic order is undecided, since an order that lay near or below parallel spins in rougher runs has no final run on this structure.", "A distortion to a lower symmetry shifts atoms by up to 0.03 Å, which is averaged out in the structure that is given."]}, "run_times": {"this_property": ["Our DFT code, r²SCAN single point with Bader charges, with its SCF unconverged (80 atoms, 36 k-points, spin-polarised): 49 min on 16 vCPUs (AMD EPYC).", "Our DFT code, r²SCAN single point with Bader charges (80 atoms, 36 k-points, spin-polarised): 2.3 h on 32 vCPUs (Intel Xeon).", "Together these used 86 vCPU-hours."]}}